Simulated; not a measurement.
{"material": "amorphous Hf₆₈Si₃₂ oxide", "nominal_atomic_percent": {"Hf": 22.67, "O": 66.67, "Si": 10.67}, "how_its_cells_were_made": "The learned potential PET-MAD-S 1.6 cooled 6 melts of about 102 atoms (starting temperature 4300 to 4400 K) at 94 to 98 K/ps, with its pressure corrected to DFT's, to 45% of their starting temperature, and then to 300 K in a few ps. VASP, in r²SCAN+rVV10 without spin, then relaxed each glass's atoms and volume at 0 K. Springs kept the hot anions from pairing. So fast a quench leaves more disorder than a real glass has, and the composition may really crystallise or unmix.", "cell": "Number 2 of 6. One cell's values scatter about the glass's.", "atoms_in_the_cell": {"Hf": 23, "O": 68, "Si": 11}, "structure": {"method": "A learned potential's quench, last relaxed in r²SCAN+rVV10 by our DFT code.", "cubic_cell_side_angstrom": 10.801, "positions_angstrom": {"Hf": [[7.59, 2.09, 8.24], [6.97, 2.12, 4.83], [10.31, 2.27, 5.53], [5.15, 3.52, 2.27], [3.03, 2.25, 4.54], [10.02, 5.05, 7.37], [10.25, 1.85, 10.38], [7.54, 0.58, 1.6], [4.45, 0.99, 7.45], [6.01, 8.2, 10.76], [2.03, 3.51, 8.08], [4.87, 7.24, 2.78], [9.15, 10.34, 6.63], [2.37, 7.36, 0.28], [8.39, 7.36, 2.77], [1.77, 3.88, 0.52], [2.0, 0.28, 1.3], [4.3, 7.95, 7.83], [10.04, 5.84, 10.46], [0.77, 8.3, 8.2], [10.32, 3.02, 2.53], [7.12, 5.95, 8.46], [10.37, 9.25, 0.72]], "O": [[1.53, 6.05, 4.69], [7.84, 2.64, 10.23], [4.72, 9.81, 7.96], [9.0, 2.59, 3.94], [3.12, 4.15, 4.02], [3.38, 3.29, 1.45], [2.88, 6.42, 2.46], [4.19, 8.91, 3.73], [6.05, 10.16, 0.31], [1.74, 9.03, 1.08], [6.12, 7.16, 6.9], [2.68, 7.72, 9.1], [8.62, 9.63, 2.28], [0.69, 6.63, 7.04], [8.46, 1.56, 6.29], [7.08, 0.71, 3.44], [1.97, 9.95, 4.89], [5.36, 6.94, 9.32], [7.23, 3.62, 1.81], [5.32, 5.38, 2.82], [0.33, 0.69, 6.53], [2.84, 2.16, 6.55], [9.79, 4.4, 5.42], [7.52, 8.27, 9.39], [0.34, 3.32, 7.04], [0.22, 10.23, 2.47], [7.65, 10.68, 8.15], [0.93, 2.32, 4.13], [7.77, 5.31, 10.45], [9.45, 7.31, 1.07], [9.82, 8.21, 3.86], [6.66, 7.55, 1.66], [3.12, 7.5, 6.29], [1.29, 2.58, 9.79], [9.5, 1.58, 8.63], [9.16, 6.44, 8.63], [7.09, 4.1, 4.95], [4.18, 0.33, 5.41], [8.69, 10.27, 10.66], [10.19, 3.89, 0.54], [9.26, 1.56, 1.45], [6.69, 7.48, 4.18], [3.06, 0.54, 3.11], [0.37, 4.87, 9.01], [1.16, 5.83, 0.47], [4.26, 7.83, 0.88], [3.15, 4.69, 9.82], [2.71, 5.0, 6.95], [3.57, 0.42, 0.06], [0.97, 4.52, 2.56], [0.45, 0.07, 10.65], [5.52, 3.94, 0.01], [5.72, 1.58, 1.17], [8.21, 4.14, 7.84], [5.07, 2.47, 4.0], [7.89, 8.95, 6.04], [1.0, 2.05, 1.45], [9.75, 9.37, 8.46], [8.27, 6.28, 5.88], [9.6, 0.02, 4.64], [5.7, 1.21, 9.28], [0.29, 7.86, 10.12], [6.05, 1.85, 6.72], [8.75, 5.49, 3.3], [0.02, 9.03, 6.33], [2.01, 9.83, 7.63], [3.89, 2.68, 8.7], [5.7, 4.5, 8.4]], "Si": [[2.08, 6.27, 6.19], [7.19, 3.88, 0.24], [7.19, 7.55, 5.72], [2.13, 5.29, 3.4], [5.15, 0.71, 10.73], [4.59, 3.98, 9.44], [1.2, 10.16, 6.27], [9.83, 9.78, 3.48], [8.33, 9.65, 9.2], [3.46, 10.21, 4.28], [8.41, 4.98, 4.79]]}}, "density": {"method": "The volume that VASP's r²SCAN+rVV10 gave after the learned potential's quench.", "known_error": "It was 4% from the measured density (root mean square) in 45 oxide glasses and dense films.", "g_per_cm3": 7.25}, "thermal_conductivity": {"method": "Calculated by the harmonic theory of Allen and Feldman, in r²SCAN+rVV10 without spin, by our plane-wave PAW DFT code. That relaxed the cell's atoms again at its volume, to 0.003 eV/Å, and found its force constants by perturbation theory, at 500 eV and Γ. They were interpolated to 4×4×4 wavevectors, with the long-ranged forces of the Born charges. A mode's diffusivity sums its couplings to the others by the heat flux, and we gave that sum's delta function a Gaussian's standard deviation of 1.2 meV, which is four spacings of the lower half of the modes. The modes have Bose–Einstein statistics, and the structure is frozen at every temperature. Anharmonicity, the long free paths of sound waves, any electrons' heat and a film's interfaces are left out.", "known_error": "It usually reads low, and it failed its check on films. For about 55 bulk oxide glasses at room temperature, it gave a median 0.8 of the measured value, and 0.65 to 1.1 for eight in ten. About a quarter of those were measured as diffusivities, which we multiplied by our own heat capacities. For 19 oxide and nitride films the median was 0.8 too, but that range was 0.5 to 1.6, and it predicted the changes between one laboratory's films no better than assuming none. In–Zn and In–Ga–Zn oxides read 0.45 to 0.75, and no oxide of Hf or Zr could be checked. Other temperatures are nearly unchecked, and the cold values can be much lower still, as Si₃N₄'s was at 100 K.", "at_300_k_w_per_m_k": 0.687, "along_x_y_and_z_at_300_k_w_per_m_k": [0.703, 0.656, 0.704], "by_temperature_w_per_m_k": {"100 K": 0.349, "150 K": 0.475, "200 K": 0.568, "250 K": 0.637, "300 K": 0.687, "400 K": 0.754, "500 K": 0.793, "600 K": 0.817}}, "dielectric_response": {"method": "Perturbation theory in r²SCAN+rVV10 by our DFT code, on a shifted 2×2×2 mesh, with the ions' part from the harmonic modes at Γ. One soft mode can dominate that part in a cell.", "known_error": "These weren't themselves checked against measurements. In 356 oxide cells both constants were a median 2% above those of a method in VASP, whose static constant erred by about 25% against measured oxides. That one was 1.6 to 1.8 times too high for five of nine films with much La or Zr, and only 0.4 to 0.6 of the four highest measured constants, those of Nb₂O₅, SrTa₂O₆, LaLuO₃ and a bismuth borate.", "electronic_dielectric_constant": 3.69, "static_dielectric_constant": 13.2, "mean_born_charges_e": {"Hf": 4.85, "O": -2.2, "Si": 3.46}}, "run_times": ["r²SCAN+rVV10 relaxation, perturbation theory with a field and Allen–Feldman sums in our DFT code (102 atoms): 590 s on 16 vCPUs (AMD EPYC)."]}